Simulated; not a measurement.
{"formula": "Li4GeO4", "space_group": "Cmcm", "property": "point defect", "of": {"defect": "Sb on Ge's site"}, "method": {"name": "r²SCAN supercell at one k-point, searched from several starting structures in PBEsol, relaxed in VASP, given its energies by single points in our DFT code, corrected for its size, and set against HSE06's band edges", "program": "VASP 6.6.1 for the supercells' structures, with our DFT code for their energies, our DFT code for the band edges and the permittivity, and pydefect 0.10.1 for the correction", "known_error": "Twenty donors' levels were 0.15 eV from measured ones on average, but the seven deeper than 0.1 eV were 0.4 off and the worst 1.4; formation energies were 0.5 eV off for Schottky and Frenkel pairs, nearly all in halides, and a like calculation of neutral oxygen vacancies was 0.8 eV off. All those tests but the oxygen vacancies' had VASP's energies for the supercells, and not our DFT code's. The cells weren't relaxed again in our DFT code, which would usually change the energies only slightly. A capture's relaxation and emission peak are more sensitive to that."}, "notes": ["Charges from +1 to −1 were calculated, in a supercell of 72 atoms whose images lie 9.5 Å apart. There, at one mean-value k-point, away from Γ, VASP relaxed nine defect structures with PBEsol, and then, with r²SCAN, the best at each charge that the defect held. A relaxation stops, often at its first step in the second functional, once it is predicted to gain under 4 meV more in the first or 8 meV in the second, and that gain is counted. One that runs out of steps may have up to 50 meV left. The size correction (after Kumagai and Oba) uses a static permittivity of 6.5 to 7.4 by axis.", "The remaining notes are on the crystal's structure and ground state.", "The gap in r²SCAN is typically 20 to 30% too narrow, by our tests."], "caution": "Some of these results are doubtful; see the notes after them.", "values": {"host_band_gap_eV": 6.19, "stable_charges": [1, 0, -1], "transition_levels": [{"charges": "+1/0", "above_valence_band_eV": 3.75, "below_conduction_band_eV": 2.44}, {"charges": "0/-1", "above_valence_band_eV": 4.66, "below_conduction_band_eV": 1.53}], "formation_energy_with_fermi_level_at_valence_band_top_eV": {"+1": -2.13, "0": 1.63, "-1": 6.28}, "formation_energy_with_fermi_level_in_mid_gap_eV": 0.97, "growth_for_these_energies": {"favours_the_defect": "most", "chemical_potentials_from_elements_at_0_K_eV": {"Sb": 0.0, "Ge": -1.4}, "in_equilibrium_with": ["elemental Sb", "solid Li₅SbO₅ from the Materials Project"]}, "unpaired_electrons": {"+1": 0, "0": 1, "-1": 0}, "capture_of_a_carrier": {"charge_before": 0, "captures": "hole", "zero_phonon_line_eV": 3.75, "relaxation_energy_eV": 1.51, "mean_phonon_energy_meV": 66, "huang_rhys_factor": 22.7, "classical_barrier_to_nonradiative_capture_eV": 0.83, "emission_peak_if_radiative_eV": 2.24, "emission_width_at_300_K_eV": 0.81}}, "structure": {"cell": {"a": 7.754, "b": 7.307, "c": 6.038}, "sites": [["Li", "8e", 0.1612, 0, 0], ["Li", "8g", 0.1474, 0.2721, 0.25], ["Ge", "4c", 0, 0.6601, 0.25], ["O", "8f", 0, 0.2042, 0.5067], ["O", "8g", 0.1951, 0.5366, 0.25]], "relaxed_in": "r²SCAN", "starting_structure": "a measured one from the Crystallography Open Database"}, "ground_state": {"method": "r²SCAN", "program": "our DFT code", "energy_above_hull_meV_per_atom": 0, "magnetic_order": "none"}, "notes_on_the_results": {"notes": ["Aligned by the mean electrostatic potential, HSE06's valence-band top lies 0.83 eV below r²SCAN's, and its conduction-band bottom 0.31 eV above r²SCAN's, whose gap is 5.05 eV with the supercell's settings. Unless it is said below, a deep level stays put while those edges move, so its depth changes by that edge's shift.", "The formation energies and levels are from single points in our DFT code with r²SCAN, at the same k-point, on the structures that VASP relaxed: the perfect cell's and the defect's at charges of +1, 0 and −1. The elements' energies are our DFT code's too, as the chemical potentials are. The structures, the spins, the orbitals that decide which states count and the relaxation that follows a capture are VASP's. So are r²SCAN's own gap and band edges above, and the energy by which the perfect crystal traps a carrier, which therefore compares only roughly with the energies here.", "At a charge of +1, it has 4 O at 1.88 Å, where Ge had 4 O at 1.77 Å. At a charge of 0, with one unpaired electron and 80% of the atoms' spin on two O and one Sb, it has 4 O at 1.95 to 2.00 Å, where Ge had 4 O at 1.77 Å, and lies 0.3 Å off the site. At a charge of −1, it has 4 O at 2.00 to 2.10 Å, where Ge had 4 O at 1.77 Å, and lies 0.4 Å off the site.", "At a charge of 0 the defect can capture a hole from the valence-band top, which frees 3.75 eV. The atoms then move, by 2.9 amu^½ Å in mass-weighted distance, and give 1.51 eV to phonons, so the emission peaks at 2.24 eV. Of that relaxation, 0.43 eV is the correction for the cell's size, mostly for the ions' polarisation beyond it. The motion and its forces are only those within the cell. By the forces that set off that motion, the phonons' mean energy is 66 meV, and so the Huang–Rhys factor is 23. That makes the band 0.75 eV wide at half its height in the cold, and 0.81 eV at 300 K. The two states' parabolas cross 0.83 eV up, which is the classical barrier to capture without light. Any error in HSE06's gap passes into these energies. Stiff modes rule the phonons' mean energy, so the Huang–Rhys factor is a lower bound. The hole is taken from its band's edge, though by this method it first traps itself in this crystal, by 0.81 eV, which would lower the zero-phonon line by as much. In our tests in GaN, this method's emission peaks were 0.15 to 0.9 eV too low.", "O₂ is taken as no richer than at 1000 K and 1 bar, and all else is at 0 K. With the Fermi level less than 2.13 eV above the valence-band top its energy is below zero, so it would form until it had pushed the Fermi level back.", "Only the nearest neighbours are listed, so longer bonds may be left out. HSE06 often makes so wide a gap too narrow, by a few tenths of an eV or, in the widest, by over 2 eV, so levels may lie further from one edge or both than is given, and one just inside the true gap may be missed. The edges' error also passes into the formation energies of charged states, and of those with a shallow or localised carrier.", "The remaining notes are on the crystal's structure and ground state.", "Learned potentials relaxed some other structures of this formula and put them higher, and DFT didn't calculate them, so one may still be lower."]}, "run_times": {"this_property": ["Our DFT code, r²SCAN single point (18 atoms, 60 k-points): 8 s on 4 vCPUs (Intel Xeon 6975P-C).", "Our DFT code, HSE06 single point (18 atoms, 32 k-points): 9 s on 16 vCPUs (AMD EPYC 9R45).", "Our DFT code, r²SCAN single point with band energies (18 atoms, 108 k-points, bands at 4 k-points): 9 s on 4 vCPUs (Intel Xeon 6975P-C).", "Our DFT code, r²SCAN DFPT Γ-point phonons, permittivity and Born charges with their ground state (18 atoms, 60 k-points, further k-points of its own for the field's response): 24 s on 16 vCPUs (AMD EPYC).", "pydefect, finite-size charge corrections, 10 runs: 2 to 4 s each on 4 vCPUs, summing to 24 s.", "Our DFT code, r²SCAN single point, 4 runs (72 atoms, 1 k-point): from 12 s (charged cell) to 23 s (spin-polarised) on 4 vCPUs (Intel Xeon), summing to 69 s.", "Its runs, timed or not, include those on the perfect crystal, and any on an element, but not those behind its hull of competing phases."]}}